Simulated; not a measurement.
{"material": "amorphous Ge₅S₄₈Te₄₇", "nominal_atomic_percent": {"Ge": 5.0, "S": 48.0, "Te": 47.0}, "how_its_cells_were_made": "A learned potential (a NEP) cooled 6 melts of about 100 atoms (starting temperature 1200 K) at 0.7 K/ps, under 0.3 GPa, and another, PET-MAD, annealed them. VASP, in r²SCAN+rVV10 without spin, then relaxed each glass's atoms and volume at 0 K. The melts were cooled under a load, which was chosen to bring six trial glasses near their measured densities. So fast a quench leaves more disorder than a real glass has, and the composition may really crystallise or unmix.", "cell": "Number 2 of 6. One cell's values scatter about the glass's.", "atoms_in_the_cell": {"Ge": 5, "S": 48, "Te": 47}, "structure": {"method": "A learned potential's quench, last relaxed in r²SCAN+rVV10 by our DFT code.", "cubic_cell_side_angstrom": 14.583, "positions_angstrom": {"Ge": [[2.83, 2.31, 1.16], [13.73, 12.27, 0.34], [4.33, 11.94, 10.23], [4.62, 9.96, 8.05], [1.5, 11.37, 12.25]], "S": [[0.64, 13.02, 10.97], [13.55, 12.79, 2.41], [1.8, 0.88, 2.43], [1.33, 11.82, 14.43], [12.08, 11.03, 9.73], [9.9, 12.04, 7.46], [3.74, 11.24, 12.26], [4.75, 9.8, 5.93], [10.82, 2.52, 12.06], [10.85, 12.59, 9.18], [14.39, 1.74, 11.1], [1.7, 2.56, 13.82], [4.52, 13.85, 6.41], [12.46, 10.72, 13.94], [0.21, 5.68, 7.38], [4.65, 14.18, 10.25], [4.32, 7.42, 10.54], [8.1, 13.38, 0.01], [13.71, 2.37, 9.34], [4.3, 4.25, 8.31], [12.85, 9.4, 6.57], [6.73, 6.23, 4.74], [13.38, 5.06, 11.98], [3.84, 11.85, 3.13], [13.44, 2.54, 5.95], [8.98, 11.77, 13.65], [7.76, 11.45, 5.16], [2.41, 6.61, 10.77], [11.72, 3.54, 1.78], [8.77, 7.13, 13.56], [2.88, 11.25, 8.72], [4.91, 1.55, 0.64], [7.58, 0.21, 5.7], [4.18, 3.42, 10.17], [8.64, 1.97, 0.46], [13.43, 14.12, 13.62], [9.63, 8.73, 3.95], [4.47, 7.73, 8.52], [6.57, 14.26, 11.1], [2.66, 4.44, 1.91], [13.34, 13.07, 11.85], [4.14, 14.53, 14.17], [7.84, 14.52, 9.58], [7.33, 0.85, 3.79], [11.1, 6.52, 6.23], [1.03, 14.37, 7.49], [6.14, 10.92, 9.44], [0.28, 9.52, 11.77]], "Te": [[0.95, 8.28, 9.8], [9.73, 6.78, 2.61], [9.74, 1.06, 6.42], [8.12, 12.24, 2.93], [5.81, 11.25, 1.71], [9.61, 0.52, 13.34], [9.55, 9.0, 10.59], [13.91, 10.84, 8.16], [9.78, 4.94, 7.41], [4.51, 3.04, 4.72], [11.44, 9.13, 1.0], [13.99, 5.89, 1.15], [12.26, 6.91, 13.83], [1.35, 1.96, 6.47], [2.88, 6.37, 5.21], [3.58, 7.8, 0.16], [1.07, 4.39, 3.76], [13.24, 0.76, 4.33], [7.34, 6.48, 8.11], [2.17, 10.21, 2.65], [1.05, 4.03, 8.7], [11.04, 13.3, 5.65], [13.15, 10.93, 4.54], [3.03, 1.09, 12.36], [7.2, 8.52, 0.45], [7.11, 10.39, 13.04], [11.25, 5.07, 9.91], [8.41, 8.93, 7.6], [1.42, 8.84, 4.98], [8.0, 2.47, 9.28], [11.45, 5.13, 4.19], [4.91, 6.78, 3.31], [8.78, 4.64, 14.15], [7.27, 8.98, 4.93], [10.07, 1.93, 2.47], [7.95, 6.84, 11.11], [7.18, 3.39, 4.25], [12.99, 2.92, 12.91], [11.88, 7.66, 9.68], [2.33, 13.44, 5.64], [6.41, 4.82, 1.01], [13.57, 8.62, 2.95], [14.19, 2.13, 2.08], [6.42, 3.46, 11.24], [4.47, 1.74, 7.19], [4.52, 5.35, 13.65], [0.98, 7.56, 14.06]]}}, "density": {"method": "The volume that VASP's r²SCAN+rVV10 gave after the learned potential's quench.", "known_error": "It was about 4% under the measured density in 32 chalcogenide glasses and films.", "g_per_cm3": 4.23}, "thermal_conductivity": {"method": "Calculated by the harmonic theory of Allen and Feldman, in r²SCAN+rVV10 without spin, by our plane-wave PAW DFT code. That relaxed the cell's atoms again at its volume, to 0.003 eV/Å, and found its force constants by perturbation theory, at 300 eV and Γ. They were interpolated to 4×4×4 wavevectors, with the long-ranged forces of the Born charges. A mode's diffusivity sums its couplings to the others by the heat flux, and we gave that sum's delta function a Gaussian's standard deviation of 0.39 meV, which is four spacings of the lower half of the modes. The modes have Bose–Einstein statistics, and the structure is frozen at every temperature. Anharmonicity, the long free paths of sound waves, any electrons' heat and a film's interfaces are left out.", "known_error": "It usually reads low, and it failed its check on changes. For about 35 chalcogenide glasses and films at room temperature, it gave a median of about 0.75 of the measured value, and 0.6 to 1.15 for eight in ten. Most bulk selenides read about 0.7, as did Ge₂Sb₂Te₅, the best-measured film, while one laboratory's films and two Te-rich glasses mostly read high. It followed the changes among bulk Ge–Ga–Se glasses, but among like tellurides it did worse than assuming none. Other temperatures are unchecked, and many such glasses soften or crystallise below 600 K.", "at_300_k_w_per_m_k": 0.152, "along_x_y_and_z_at_300_k_w_per_m_k": [0.147, 0.147, 0.162], "by_temperature_w_per_m_k": {"100 K": 0.138, "150 K": 0.146, "200 K": 0.149, "250 K": 0.151, "300 K": 0.152, "400 K": 0.153, "500 K": 0.153, "600 K": 0.154}}, "dielectric_response": {"method": "Perturbation theory in r²SCAN+rVV10 by our DFT code, on one shifted k-point, with the ions' part from the harmonic modes at Γ. One soft mode can dominate that part in a cell.", "known_error": "These weren't checked against measurements, and defect levels in a quenched cell's gap can inflate them. In 99 chalcogenide cells the electronic constant was a median 6% above that of a method in VASP, and the static one 9%. In this cell, the program warned that the k-points may be too few for this response.", "electronic_dielectric_constant": 11.3, "static_dielectric_constant": 25.8, "mean_born_charges_e": {"Ge": 2.9, "S": -1.32, "Te": 1.04}}, "run_times": ["r²SCAN+rVV10 relaxation, perturbation theory with a field and Allen–Feldman sums in our DFT code (100 atoms): 941 s on 16 vCPUs (AMD EPYC)."]}